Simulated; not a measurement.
{"formula": "Zr2Cu", "space_group": "C2/m", "property": "electric field gradients and quadrupole couplings", "method": {"name": "r²SCAN", "program": "dft", "known_error": "In our tests on 74 crystals, 83 quadrupole couplings of various elements lay typically 10% from the measured ones, and within 25% four times in five, though small ones can be far off."}, "notes": ["The gradients are for atoms at rest. Vzz is the tensor's principal value of largest size. A coupling is the size of eQVzz/h, for the isotope's tabulated quadrupole moment Q (Stone, IAEA, INDC(NDS)-0833, 2021). A site's number counts its element's sites in the structure's order.", "The remaining notes are on the crystal's structure and ground state.", "A real form can lie above another if it is made at high pressure or temperature. DFT can also misrank two forms, as r²SCAN puts rutile above anatase, and hcp Co above bcc."], "caution": "Some of these results are doubtful; see the notes after them.", "values": {"sites": {"Zr1": {"Vzz_1e21_V_per_m2": 2.78, "asymmetry": 0.84, "isotope": "91Zr", "quadrupole_coupling_size_MHz": 11.8, "highest_NQR_line_MHz": 3.22}, "Zr2": {"Vzz_1e21_V_per_m2": 5.26, "asymmetry": 0.35, "isotope": "91Zr", "quadrupole_coupling_size_MHz": 22.4, "highest_NQR_line_MHz": 6.55}, "Cu": {"Vzz_1e21_V_per_m2": 5.57, "asymmetry": 0.34, "Vzz_axis": "along b", "isotope": "63Cu", "quadrupole_coupling_size_MHz": 29.6, "highest_NQR_line_MHz": 15.1}}}, "structure": {"cell": {"a": 10.624, "b": 3.263, "c": 8.146, "beta": 124.12}, "sites": [["Zr", "4i", 0.0744, 0, 0.3406], ["Zr", "4i", 0.3404, 0, 0.9394], ["Cu", "4i", 0.3662, 0, 0.3498]], "relaxed_in": "r²SCAN", "starting_structure": "a calculated one from the Materials Project"}, "ground_state": {"method": "r²SCAN", "program": "dft", "energy_above_hull_meV_per_atom": 45, "magnetic_order": "none"}, "notes_on_the_results": {"notes": ["By Löwdin's projections, Cu's d orbitals hold 9.62 electrons, and dxy + dx²−y² − (dxz + dyz)/2 − dz² is −0.02, with z along the axis of Vzz. These counts move charge from anions to cations, so they compare only between sites with like neighbours, and to about 0.03 electron. A positive imbalance makes Vzz more positive, but uneven p orbitals, which aren't counted, often outweigh it.", "At Zr1 and Zr2, a coarser mesh of k-points may change the gradient by up to a quarter, or by 0.04 × 10²¹ V/m² where it is small.", "Where the asymmetry is near 1, Vzz's sign and axis say little.", "The remaining notes are on the crystal's structure and ground state.", "The crystal lies 45 meV per atom above another structure of this formula, a measured one (COD 1524981) in space group I4/mmm."]}, "run_times": {"this_property": ["r²SCAN single point with electric field gradients, 2 runs (6 atoms): 13 s (1,600 k-points) and 26 s (3,600 k-points) on 16 vCPUs (AMD EPYC).", "r²SCAN single point (6 atoms, 810 k-points): 36 s on 4 vCPUs (AMD EPYC).", "Together these used 13 vCPU-minutes."]}}